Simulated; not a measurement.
{"formula": "DyOsB4", "space_group": "Pbam", "property": "Mössbauer parameters", "of": {"nucleus": "189Os"}, "method": {"name": "r²SCAN", "program": "our DFT code", "known_error": "These runs use's own PAW data, which differ from the ground state's."}, "notes": ["The parameters are for atoms at rest. Velocities are for the γ ray of 36.2 keV. The coupling is eQVzz, for the ground level's tabulated quadrupole moment Q of +860 mb (Stone, IAEA, INDC(NDS)-0833, 2021).", "The isomer shift is against a source of ¹⁸⁹Ir, from the density at the nucleus by a straight line that is fitted to the measured shifts of 5 sites. So few sites, none of them in an alloy, make the known error itself unsure, and three of them are complex ions, which we calculated in salts of our own choice. We haven't compared this nucleus's calculated couplings with measured ones. Any hyperfine field from the 4f moments of Dy is left out.", "Spin–orbit coupling is left out, which can move the gradients at and beside Os. In our tests it moved some heavy elements' by next to nothing, and Bi's in Bi₂Se₃ by over half.", "The remaining notes are on the crystal's structure and ground state.", "Dy is calculated as trivalent, with its 4f electrons held in the core, so their moment and levels are left out. Its PAW file is pslibrary's, regenerated with an added f projector that was set by agreement with VASP.", "The ground state's values with spin–orbit coupling are our DFT code's without it, plus the changes that VASP finds in r²SCAN, since our DFT code can't add it with our PAW files that hold 4f electrons in the core."], "values": {"sites": {"Os": {"isomer_shift_mm_per_s": 0.13, "quadrupole_coupling_mm_per_s": 4.95, "Vzz_1e21_V_per_m2": 6.95, "asymmetry": 0.5, "Vzz_axis": "along c"}}}, "structure": {"cell": {"a": 5.951, "b": 11.514, "c": 3.563}, "sites": [["Dy", "4g", 0.128, 0.1501, 0], ["Os", "4g", 0.1408, 0.4066, 0], ["B", "4h", 0.0251, 0.6911, 0.5], ["B", "4h", 0.1123, 0.5466, 0.5], ["B", "4h", 0.1368, 0.97, 0.5], ["B", "4h", 0.2114, 0.8144, 0.5]], "relaxed_in": "r²SCAN", "starting_structure": "a calculated one from the Materials Project"}, "ground_state": {"method": "r²SCAN", "program": "our DFT code", "energy_above_hull_meV_per_atom": 0, "magnetic_order_without_4f_moments": "none"}, "notes_on_the_results": {"notes": ["By Löwdin's projections in our DFT code, Os's d orbitals hold 6.78 electrons, and dxy + dx²−y² − (dxz + dyz)/2 − dz² is +0.26, with z along the axis of Vzz. These counts move charge from anions to cations, so they compare only between sites with like neighbours, and to about 0.03 electron. A positive imbalance makes Vzz more positive, but uneven p orbitals, which aren't counted, often outweigh it."]}, "run_times": {"this_property": ["Our DFT code, r²SCAN single point with electric field gradients (24 atoms, 728 k-points): 1.9 min on 4 vCPUs (Intel Xeon).", "Our DFT code, r²SCAN single point with electric field gradients on a coarser k-mesh as a check (24 atoms, 360 k-points): 58 s on 4 vCPUs (Intel Xeon).", "Our DFT code, r²SCAN single point (24 atoms, 360 k-points): 17 s on 16 vCPUs (AMD EPYC).", "Together these used 16 vCPU-minutes."]}}